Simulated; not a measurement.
{"formula": "Ti2TaPd8", "space_group": "C2/m", "property": "Bader charges", "method": {"name": "r²SCAN, with Bader's analysis of the density", "program": "our DFT code", "known_error": "In our tests on over 100 crystals, our DFT code's and VASP's mean charges of an element differed by 0.01 e in the median, and by about 0.3 e at most, in perchlorates, where our DFT code's match a calculation with all the electrons."}, "notes": ["Sites are numbered by element in the order of the structure's list, and are given only where an element's atoms differ by 0.05 e or more.", "A Bader charge is not an oxidation state: in a salt it's usually smaller, and in an alloy it also counts how the atoms share the space.", "Our own script averages the atoms' charges, and gives any maximum of the density on a bond between two like atoms of a non-metal or metalloid to those atoms.", "Electrons between the atoms, as in an electride, count as an atom's unless the density has a maximum there.", "The values leave out spin–orbit coupling."], "values": {"mean_charges_e": {"Ti": 1.55, "Ta": 1.59, "Pd": -0.59}, "charges_of_unlike_sites_e": {"Pd1": -0.67, "Pd2": -0.57, "Pd3": -0.66, "Pd4": -0.44}, "mean_basin_volumes_Å3": {"Ti": 9.5, "Ta": 13.1, "Pd": 16.8}}, "structure": {"cell": {"a": 13.968, "b": 3.958, "c": 6.382, "beta": 109.29}, "sites": [["Ti", "4i", 0.2825, 0, 0.3408], ["Ta", "2a", 0, 0, 0], ["Pd", "4i", 0.1051, 0, 0.4522], ["Pd", "4i", 0.1785, 0, 0.9138], ["Pd", "4i", 0.3555, 0, 0.8051], ["Pd", "4i", 0.4603, 0, 0.2677]], "relaxed_in": "r²SCAN", "starting_structure": "a calculated one from the Alexandria database"}, "ground_state": {"method": "r²SCAN", "program": "our DFT code", "energy_above_hull_meV_per_atom": 54, "magnetic_order": "none"}, "run_times": {"this_property": ["Our DFT code, r²SCAN single point with Bader charges (11 atoms, 600 k-points): 15 s on 16 vCPUs (AMD EPYC)."]}}